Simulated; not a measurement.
{"step": "CH3CH(CH3)NC(CH3)N* → CH3C(CH3)NC(CH3)N* + H*", "face": "NiAl(110)", "about": "Part of a network of reactions for the thermal atomic layer deposition of NiAl on itself. The slab was cut from the crystal at rev-vdW-DF2's lattice (a = 2.881 Å), and is 6.2 Å thick, with its lowest 50% of atoms held and Al and Ni outermost. In rev-vdW-DF2 it had the lowest surface energy of 8 endings of 5 low-index faces that aren't polar, each in its smallest cell, at chemical potentials midway between those of the film's equilibria with its two neighbouring solids. In rev-vdW-DF2's tests of this slab with Cl, CO and an adatom, a finer k-mesh than the energies' moved an energy of adsorption by up to 0.02 eV (1.2%), a wider cell (where the site was the same) by 0.01 eV (1.1%), and more held layers by 0.04 eV (2.9%), where the percentages are of those energies' mean size.", "method": "Plane-wave PAW DFT in our DFT code. rev-vdW-DF2 made the structures and vibrations, from starts that learned potentials proposed, and r²SCAN+rVV10, optB88-vdW and RPBE are single points on those structures. optB88-vdW is close kin to rev-vdW-DF2, so their agreement shows little, and RPBE has no dispersion, so it binds large fragments too weakly. A star marks what is adsorbed. Each fragment is alone in its cell on a clean face, where a film that grows is crowded and rough. Energies are electronic, with no zero-point energy unless they say so. The slab is Al32Ni32, with its lowest 32 atoms held, in a cell of 0.94 nm² by 25 Å, with a dipole correction. Its k-mesh is 2×2 shifted for structures and 3×3 for energies, which are extrapolated from a Gaussian smearing of 0.2 eV. Each energy had a search for lower electronic states. rev-vdW-DF2's also tested for a magnet, and the other methods have spin only where it found one. Wavenumbers are with the slab held still, so by the reduced mass the stretch of a bond to one of its atoms is too low, by up to about half where that atom is much the lighter. Reactants and products are each at their lowest found, and apart, from runs that aren't among those timed here. Atoms count as bonded within 1.22 times the sum of their covalent radii plus 0.1 Å, and hollows of different stacking aren't told apart.", "search": "The learned potential PET-MAD began 18 scans and 40 guesses with the bonds half made, and refined the lowest, which it also tried at 24 other places. Another learned potential climbed from 32 copies of the lowest tops. DFT tried 1 of the lowest paths, and a lower one may exist. Moves between sites and conformers are taken to be faster than the step. One calculator jumped between all these structures, which is the likely cause of any warning on its trajectory's energy.", "known_errors": ["Against 15 barriers of small molecules on Ru, Rh, Ir and NiAl, derived from measurements (three are those of functionals that match molecular beams, one of them RPBE), the mean absolute error was 0.41 eV (46% of the mean size) in rev-vdW-DF2, 0.50 (55%) in r²SCAN+rVV10, 0.35 (39%) in optB88-vdW and 0.16 (18%) in RPBE. On average rev-vdW-DF2 put the 7 from the gas 0.56 eV (77%) too low, the 5 splittings on the surface 0.29 eV (31%) too low and the 3 recombinations 0.28 eV (22%) too high. In rev-vdW-DF2, 29 differences between them of over 0.2 eV (0.87 on average) were 58% off, and 86% had the right sign. So rev-vdW-DF2 missed our pass mark (0.2 eV and 25%, with differences under 50% off and 85% right in sign). RPBE met it. Trends between faces are barely tested. No measured case had a halogen, a precursor or a large ligand, or was on Mo or a silicide.", "A random 162 steps were searched again on PET-MAD alone, about three times as hard and from another seed. In rev-vdW-DF2 its top was over 0.1 eV lower (about 14% of a typical barrier) in 24, and that much higher in 11. Only 10 of the lower ones were converged saddles that lead to the products, and those were at most 0.5 eV lower.", "As a test of the program alone, VASP made r²SCAN+rVV10 single points on the same structures for 1099 steps of smaller fragments without spin. Its barriers differed from our DFT code's by a mean 0.004 eV (0.6% of their mean size), and by at most 0.03."], "outcome": "The top is a saddle that was converged on DFT's forces, with a negative curvature along its mode. DFT relaxations from its two sides gave the structures before and after it. Those could stop at 0.05 eV/Å, so either may be a shelf and no true minimum.", "top_above_the_reactants_eV": {"rev-vdW-DF2": 1.01, "r²SCAN+rVV10": 0.98, "optB88-vdW": 1.11, "RPBE": 1.31, "range": "0.33 eV, 30% of their mean size (0.13 eV without RPBE)"}, "reaction_energy_eV": {"rev-vdW-DF2": 0.64, "r²SCAN+rVV10": 0.52, "optB88-vdW": 0.76, "RPBE": 0.81, "range": "0.29 eV, 42% of their mean size (0.24 eV without RPBE)", "signs": "agree"}, "rates": {"about": "By transition-state theory, at kT/h over the highest in free energy of the top and the two sides, with no tunnelling, diffusion or count of equivalent paths. Where two fragments meet, a constant is per site, and is to be multiplied by both coverages. The adsorbate's atoms vibrate harmonically on a rigid slab, with imaginary modes and those under 50 cm⁻¹ raised to that, which understates the entropy of what is loosely bound.", "°C": [200, 300, 400], "forward": {"rev-vdW-DF2_zero_point_change_to_the_top_eV": -0.2, "rev-vdW-DF2_prefactor_over_the_top_at_300_°C_per_s": "1.2e+12", "log10_rate_constant_per_s": {"rev-vdW-DF2": [3.4, 5.0, 6.1], "r²SCAN+rVV10": [3.7, 5.2, 6.3], "optB88-vdW": [2.3, 4.1, 5.3], "RPBE": [0.2, 2.3, 3.8], "range": [3.5, 2.9, 2.5], "range_without_RPBE": [1.4, 1.1, 1.0]}}, "backward": {"rev-vdW-DF2_zero_point_change_to_the_top_eV": -0.03, "rev-vdW-DF2_prefactor_over_the_top_at_300_°C_per_s": "2.8e+12", "log10_rate_constant_per_s": {"rev-vdW-DF2": [8.8, 9.5, 10.0], "r²SCAN+rVV10": [7.8, 8.6, 9.2], "optB88-vdW": [9.1, 9.7, 10.1], "RPBE": [7.4, 8.3, 9.0], "range": [1.7, 1.4, 1.1], "range_without_RPBE": [1.3, 1.1, 0.9]}}}, "in_rev-vdW-DF2": {"apart": {"CH3CH(CH3)NC(CH3)N*": "N to 1 Al and 2 Ni; N to 1 Al", "CH3C(CH3)NC(CH3)N*": "N to 1 Al; C to 1 Ni; N to 1 Al and 2 Ni", "H*": "H to 1 Al and 2 Ni"}, "along_the_path": {"before": {"eV_against_the_top_on_the_structures_mesh": -0.93, "parting_C8–H9_Å": 1.11, "bonded": "N to 1 Al and 2 Ni; N to 1 Al"}, "top": {"eV_against_the_top_on_the_structures_mesh": 0.0, "parting_C8–H9_Å": 1.79, "bonded": "C to 1 Ni; N to 1 Al and 2 Ni; N to 1 Al; H to 1 Ni"}, "after": {"eV_against_the_top_on_the_structures_mesh": -0.31, "parting_C8–H9_Å": 3.35, "bonded": "C to 1 Ni; N to 1 Al and 2 Ni; N to 1 Al; H to 1 Al and 2 Ni"}}, "at_the_top": {"bonds_to_the_slab_Å": {"C5–Ni(s)": [2.18], "N6–Al(s)": [1.87], "N6–Ni(s)": [1.96, 2.04], "N7–Al(s)": [2.02], "H9–Ni(s)": [1.6]}, "own_bonds_Å": {"C1–C5": 1.51, "C5–N6": 1.36, "C5–N7": 1.39, "N7–C8": 1.35, "C8–C10": 1.5, "C8–C14": 1.5}, "bader_charge_e": -1.58, "bader_charges_e": {"C1": 0.03, "C5": 0.79, "N6": -1.46, "N7": -1.35, "C8": 0.47, "C10": 0.02, "C14": 0.03}, "work_function_eV": {"clean": 4.89, "with_it": 3.69}, "d_band_centre_of_the_bonded_atoms_when_clean_eV": -1.53, "largest_move_of_a_slab_atom_Å": 0.19, "wavenumbers_cm-1": "425i 62 110 130 164 176 193 212 238 256 276 314 343 399 410 499 509 604 646 749 768 886 911 957 965 985 1004 1055 1199 1224 1252 1327 1346 1350 1357 1396 1409 1409 1419 1433 1445 1461 2892 2915 2927 2954 2977 3010 3011 3017 3052", "structure_Å": "C1 0.00 0.00 3.01; H2 -0.38 -1.01 3.19; H3 -0.85 0.65 2.78; H4 0.48 0.37 3.93; C5 0.99 0.07 1.87; N6 0.85 1.06 0.94; N7 2.28 -0.45 1.97; C8 2.70 -1.52 2.68; H9 2.96 -2.57 1.25; C10 1.79 -2.44 3.43; H11 0.88 -2.69 2.86; H12 2.32 -3.38 3.65; H13 1.47 -2.01 4.40; C14 4.13 -1.48 3.13; H15 4.76 -0.91 2.43; H16 4.55 -2.49 3.25; H17 4.17 -0.97 4.11; Ni(s) 0.33 -0.62 -0.09; Al(s) -0.52 1.96 0.04; Ni(s) 2.20 1.98 -0.14; Al(s) 3.03 -0.42 0.10; Ni(s) 3.71 -2.84 -0.14"}}, "run_times": ["a search for a fragment's poses with the learned potential PET-MAD (81 atoms): 497 s on 16 vCPUs (AMD EPYC).", "a search for a step's saddles with the learned potential PET-MAD (81 atoms): 1,290 s on 16 vCPUs (AMD EPYC).", "rev-vdW-DF2 search for a saddle and its ends in our DFT code, with the learned potential PET-MAD choosing the steps (81 atoms): 739 s on 16 vCPUs (Intel Xeon).", "rev-vdW-DF2 relaxation of a slab in our DFT code (64 atoms): 23 s on 16 vCPUs (AMD EPYC).", "rev-vdW-DF2 single point on a slab in our DFT code, with a search for lower electronic states, 3 runs (64 to 81 atoms): 12 to 210 s each on 16 vCPUs (AMD EPYC).", "r²SCAN+rVV10 single point on a slab in our DFT code, with a search for lower electronic states, 2 runs (64 to 81 atoms): 68 to 204 s each on 16 vCPUs (AMD EPYC).", "optB88-vdW single point on a slab in our DFT code, with a search for lower electronic states, 2 runs (64 to 81 atoms): 25 to 55 s each on 16 vCPUs (AMD EPYC, Intel Xeon).", "RPBE single point on a slab in our DFT code, with a search for lower electronic states, 2 runs (64 to 81 atoms): 17 to 50 s each on 16 vCPUs (AMD EPYC, Intel Xeon).", "searches for saddles and their ends with a learned potential, and not DFT (81 atoms): 7 s on one shared H100.", "rev-vdW-DF2 force constants of an adsorbate by finite differences in our DFT code, 3 runs (81 atoms): 336 to 374 s each on 16 vCPUs (AMD EPYC)."]}